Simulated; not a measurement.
{"formula": "Y3SbO7", "space_group": "Cmcm", "property": "Seebeck coefficient against doping and temperature", "of": {"carriers": "holes"}, "method": {"name": "Boltzmann equation at a constant relaxation time, on r²SCAN's bands with spin–orbit coupling", "program": "The DFT code and BoltzTraP2 26.3.1"}, "notes": ["BoltzTraP2 interpolated the bands from 146 k-points that symmetry leaves distinct, and misses further points near the edges by about 1 meV.", "Each mass is that of one parabolic band with as many holes and the same conductivity or Seebeck coefficient.", "The values without an axis are for grains of all orientations side by side.", "While one sign of carrier conducts, the coefficient depends on how the relaxation time changes with energy, and not on its length. The second set of values has scattering in proportion to the density of states, which in doped crystals missed measurements by more, nearly always falling short, and sometimes had the wrong sign.", "The highest power factor is sought among the dopings of 10¹⁷ to 10²¹ per cm³ that give the coefficient the carriers' own sign, and leave the Fermi level within 0.5 eV of the gap.", "Doping only moves the Fermi level in the static crystal's bands, which is crude at 10²¹ per cm³. Phonon drag and polarons are left out, and whether the crystal can be so doped or so heated isn't calculated.", "The remaining notes are on the crystal's structure and ground state.", "The gap in r²SCAN is typically 20 to 30% too narrow, by our tests."], "caution": "Some of these results are doubtful; see the notes after them.", "values": {"net_doping_per_cm3": [1e+18, 1e+19, 1e+20, 1e+21], "seebeck_coefficient_microvolt_per_K": {"300 K": [572, 374, 188, 59], "600 K": [668, 470, 276, 110], "900 K": [727, 529, 332, 151]}, "seebeck_coefficient_with_scattering_by_density_of_states_microvolt_per_K": {"300 K": [514, 318, 137, 17], "600 K": [604, 406, 213, 44], "900 K": [659, 460, 264, 80]}, "seebeck_coefficient_by_axis_microvolt_per_K": {"a": {"300 K": [573, 376, 189, 63], "600 K": [672, 474, 280, 113], "900 K": [729, 530, 334, 151]}, "b": {"300 K": [572, 374, 188, 61], "600 K": [671, 473, 279, 115], "900 K": [734, 536, 340, 162]}, "c": {"300 K": [568, 371, 183, 40], "600 K": [654, 456, 261, 90], "900 K": [711, 512, 316, 137]}}, "conductivity_over_relaxation_time_1e18_per_ohm_m_s": {"300 K": [0.018, 0.18, 1.7, 14], "600 K": [0.015, 0.15, 1.5, 12], "900 K": [0.012, 0.12, 1.1, 9.3]}, "conductivity_over_relaxation_time_by_axis_1e18_per_ohm_m_s": {"a": {"300 K": [0.035, 0.35, 3.4, 29], "600 K": [0.03, 0.3, 2.9, 24], "900 K": [0.023, 0.23, 2.3, 19]}, "b": {"300 K": [0.0092, 0.092, 0.89, 7.4], "600 K": [0.0079, 0.079, 0.77, 6.3], "900 K": [0.0062, 0.062, 0.6, 5.1]}, "c": {"300 K": [0.0092, 0.092, 0.89, 6.2], "600 K": [0.0073, 0.073, 0.7, 5.0], "900 K": [0.0052, 0.052, 0.5, 3.8]}}, "fermi_level_below_the_valence_band_top_eV": {"300 K": [-0.11, -0.05, 0.02, 0.17], "600 K": [-0.28, -0.16, -0.03, 0.14], "900 K": [-0.48, -0.3, -0.12, 0.09]}, "conductivity_mass_in_electron_masses": {"300 K": [1.6, 1.6, 1.6, 2.0], "600 K": [1.9, 1.9, 1.9, 2.4], "900 K": [2.4, 2.4, 2.5, 3.0]}, "seebeck_mass_in_electron_masses": {"300 K": [1.8, 1.8, 1.9, 2.0], "600 K": [1.9, 1.9, 2.0, 2.0], "900 K": [2.0, 2.0, 2.0, 2.1]}, "highest_power_factor_over_relaxation_time_1e10_W_per_m_K2_s": {"300 K": 6.6, "600 K": 16, "900 K": 22}, "doping_at_that_power_factor_per_cm3": {"300 K": 2e+20, "600 K": 5e+20, "900 K": 7e+20}, "seebeck_coefficient_at_that_power_factor_microvolt_per_K": {"300 K": 130, "600 K": 154, "900 K": 173}, "gap_of_these_bands_eV": 3.84}, "structure": {"cell": {"a": 7.422, "b": 10.495, "c": 7.462}, "sites": [["Y", "4a", 0, 0, 0], ["Y", "8g", 0.2343, 0.2656, 0.25], ["Sb", "4b", 0, 0.5, 0], ["O", "4c", 0, 0.1376, 0.25], ["O", "4c", 0, 0.4322, 0.25], ["O", "4c", 0, 0.8703, 0.25], ["O", "16h", 0.1959, 0.3755, 0.5299]], "relaxed_in": "r²SCAN", "starting_structure": "a calculated one from the Materials Project"}, "ground_state": {"method": "r²SCAN", "program": "dft", "energy_above_hull_meV_per_atom": 0, "magnetic_order": "none"}, "notes_on_the_results": {"notes": ["The bands have a gap of 3.84 eV, against a gap of 3.84 eV without spin–orbit coupling.", "Within 0.3 eV of their top, the valence bands have maxima at the zone-boundary point k = (0, 1, 0) (one valley). Here k is in the reciprocal axes of the conventional cell. Valleys with a barrier of under 15 meV between them count as one.", "The remaining notes are on the crystal's structure and ground state.", "Learned potentials relaxed some other structures of this formula and put them higher, and DFT didn't calculate them, so one may still be lower."], "on_the_method": {"known_error": "In our only tests with gaps over 1 eV in r²SCAN, on three oxides and TiCoSb, whose gaps reach 2.2 eV, it fell short of all 14 measured coefficients, typically by a third."}}, "run_times": {"this_property": ["r²SCAN+SOC single point with band energies, 3 runs (22 atoms, 36 k-points): from 38 s (bands at 32 k-points) to 55 s (bands at 96 k-points) on 16 vCPUs (AMD EPYC), summing to 2.2 min.", "BoltzTraP2, band interpolation and Boltzmann transport (22 atoms, 13 bands, 146 irreducible k-points): 5 s on 4 vCPUs (Intel Xeon).", "BoltzTraP2, band interpolation and search for valleys (22 atoms, 13 bands, 146 irreducible k-points): 2 s on 4 vCPUs (Intel Xeon).", "Together these used 36 vCPU-minutes."]}}